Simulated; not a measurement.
{"film": "amorphous In–Ga–Zn oxide (In:Ga:Zn = 4:2:3)", "defect": "one or two trapped holes", "series": "Trapped holes in amorphous In–Ga–Zn oxide (In:Ga:Zn = 4:2:3), from site to site", "method": "Plane-wave PAW DFT in our DFT code, at the one k-point (¼, ¼, ¼) and at the film's own fixed lattice. r²SCAN found the structures, with the middle of a smooth cutoff at 330 eV in the searches and then at 540 eV. HSE06, DD-PBE0 and HISS are single points at those structures, at 510 eV. DD-PBE0 has 1/ε∞ = 0.267 of exact exchange, by the film's calculated ε∞, and HISS is a double range-separated hybrid. An even number of electrons was relaxed without spin, and then tested for a lower magnetic state in r²SCAN, but not in the hybrids. \"HSE06, relaxed\" is no single point, but has each structure converged again in HSE06. At each charge DFT relaxed starting structures about the site. Where a first round of those gave a form of the wanted sort, with an even number of electrons, a learned potential proposed more. The lowest form of that sort was taken, which needn't be the lowest in the cell. Where hops were searched, it then settled, step by step, into any lower minimum that it reaches with its charge kept, either over less than 0.2 eV or, if that minimum is no hop away, by a way no higher than its lowest hop. The film wasn't annealed about it. No atom comes or goes, and charge 0 is the perfect film. At +2 two O are bonded, as a peroxide. The first starts lay within about 3.5 Å of the chosen O, and were followed wherever they relaxed to. At +1 one hole is trapped, within 4.2 Å of the chosen O, and may lie on other atoms. A single hole counts as trapped if two atoms have at least 0.45 of its spin in r²SCAN, by Hirshfeld's moments. r²SCAN tends to spread a hole, and to distort the film too little about it. It may find none where a hybrid would, and the hybrids' single points may bind one too weakly. That, or a missed form, would make the correlation energy U too low. So a hole was also relaxed in HSE06 directly, with the metals pushed back from one O near the defect, and the spin set there. It began from r²SCAN's lowest minimum, or from the form with no hole, and r²SCAN's starts may include its result. In \"HSE06, relaxed\", levels and comparisons between sites take the lower of the two forms, unless that hole went over 4.2 Å away. Where it's over 0.1 eV the lower, those comparisons leave out the other methods' values that involve this charge, as a film's means always do. They leave out those values in every method where HSE06's hole didn't stay at the defect, and r²SCAN's lies over 0.2 eV above one that spread or went elsewhere. A formation energy has the Fermi level at the same method's conduction edge and has Kumagai and Oba's correction for a charge's images. A level (q/q′) is the Fermi level at which those charges' lowest forms tie. Unless they say otherwise, levels are counted from the same method's conduction edge in the perfect cell, with its atoms at rest, so a positive one is in the band. The valence edge is that cell's highest filled level, and a level under it means that the holes would rather be in the band. Two charges' forms may lie at different places, and what is calculated from both then includes the energy of that move. The edges are from a 2×2×2 mesh through Γ. Electrons that spread over more than a quarter of the atoms are the band's, and give no value. Atoms' charges and spins, lengths and harmonic wavenumbers are r²SCAN's, the last with all but the defect's own atoms held. A free energy adds the ideal gases, those atoms' modes and an O₂'s spin states, less the chosen O's three modes for each O of the film that those atoms include or replace, and no other change in the film's vibrations or edges. To see whether the glass itself had relaxed, each of r²SCAN's forms was undone and relaxed, which can miss a gain. A form one hop away wasn't, and may include one. It's the end of a hop that was recorded, and others may end lower. In, Ga and Zn count as bonded to O, F or N within 2.65, 2.35 and 2.5 Å, and to Cl within 0.35 more. Two anions are bonded within 2.1 Å, or 2.3 with Cl. A metal's count of O leaves out an added O₂. Its bond to O is broken or made if it passes that length by 0.15 Å on both sides. Coordinates are in Å from the middle of the defect's anions, or from the O that has most of a lone hole, as are a form's distances to the chosen site and to other forms. The film's change leaves out any atom that is added or taken out, with its bonds.", "film's_making": "The film is modelled by 6 cubic, periodic and stoichiometric cells of 168 atoms, with no surface and no hydrogen of their own. A learned potential cooled each from a melt, at 10 K/ps from 1,900 to 700 K, at no pressure. 2 more of this film's cells were dropped for beginning to crystallise. r²SCAN relaxed the cells to zero pressure, though a cube keeps a shear stress of about 1 GPa, and aged them: it put a vacancy (neutral, and +2) or a proton at each O, or a hydride beside each metal atom, relaxed, undid that and relaxed again, and kept any form that was over 0.04 eV lower with no O–O or metal–metal bond. A wider search can still find lower ones. A sputtered or ALD film isn't made so, and its structure may differ.", "known_errors": "At 30 sites of ten such defects in three compositions, r²SCAN's search was repeated with up to twice the starts and other random shakes. Of their 55 forms, 51 kept their energy within 0.05 eV. The other four differed by 0.3 to 0.5 eV (20 to 35% of r²SCAN's mean gap), two each way, so a search can miss a lower form. In cells four times as large, relaxed again in r²SCAN at the lower cutoff and with no new search, 55 formation energies moved by 0.13 eV, and 39 levels by 0.12 (root mean squares; both about 9% of that gap). Those of charged added O, of two holes and of two trapped electrons moved by up to 0.5. One lone hole spread further there. At the same structures, 16 r²SCAN levels differed in VASP by 0.04 eV, and 47 formation energies by 0.08 (root mean squares; 3 and 6% of that gap). From each method's conduction edge, 27 two-electron levels of added O, and of N, F or Cl in an O's place, lay on average 0.60 eV higher in r²SCAN than in the RPA with G₀W₀'s edge, and 0.42 higher in HSE06 (20 and 14% of G₀W₀'s gap). DD-PBE0's and HISS's differed from the RPA's by 2 and 4% of it (root mean squares).", "lab_check": "No energy or level of this defect in an amorphous film was compared with a measurement, so those and their trends with composition are unchecked. We found no sound measured energy of a peroxide of In, Ga or Zn. In crystals, the enthalpies of making Li₂O₂, SrO₂ and BaO₂ from their metals' oxides and O₂ were compared with measured ones, at 298 K and with r²SCAN's harmonic modes. HSE06's were too high by 0.29 eV for each added O (a root mean square; 49% of their size), which misses our bar of 0.2 eV, DD-PBE0's by 49%, HISS's by 41% and r²SCAN's by 27%. HSE06's changes between metals were off by 17% of the measured changes, within our bar of 50%. In crystalline β-Ga₂O₃ a spin resonance is put down to a hole that traps itself on one O, though that is disputed. r²SCAN's search found none there, which is a miss. HSE06's direct relaxation was added after that, and so doesn't count, but traps one, with its level 0.14 eV (3% of the gap) over the valence edge. HSE06's gap of amorphous InGaZnO₄ is 21% under measured ones, and DD-PBE0's and HISS's are 8 to 9% over.", "cell": {"atoms": "In32 Ga16 Zn24 O96", "side_Å": 12.93, "film's_density_g/cm³": 6.04}, "site": "cell 2, site 127, an O that was chosen for having the largest share of its cell's highest filled level in r²SCAN", "that_O_in_the_perfect_film": {"its_metals_(and_how_many_O_each_has)": "In at 2.10 Å (6 O), In at 2.11 Å (6 O), In at 2.17 Å (6 O), Zn at 2.34 Å (5 O)", "Bader_charge_e": -1.3, "electron's_potential_energy_over_the_mean_at_O_eV": 0.52, "atoms_within_3.5_Å_of_it_xyz": "O 0.00 0.00 0.00; In 0.02 1.84 -1.00; In 1.25 0.19 1.69; In -1.64 -0.89 -1.11; Zn 1.52 -0.96 -1.49; O 2.53 -0.84 0.19; O 1.86 0.97 -1.94; O -0.05 -1.97 -2.10; O -1.56 0.91 -2.26; O -2.95 0.04 0.31; O -0.60 -0.07 2.95; O -1.47 2.63 0.23; O -1.92 -2.46 0.53; In -2.27 -0.92 2.07; O 0.67 2.28 2.25; Ga 3.10 1.12 -0.48"}, "cell's_gap_eV": {"r²SCAN": 1.25, "HSE06": 2.36, "DD-PBE0": 3.23, "HISS": 3.31, "HSE06, relaxed": 2.39}, "calculated_static_permittivity_in_the_correction": 13.1, "charges": [{"charge": "+2", "starting_structures": "46, of which 1 shared their charge with a band, or had no bond to hold it", "it_is": "a peroxide ion", "bonds": ["O–O at 1.496 Å"], "its_anions": [{"atom": "O", "its_metals_(and_how_many_O_each_has)": "Ga at 1.99 Å (4 O), In at 2.34 Å (5 O), In at 2.40 Å (5 O)", "Bader_charge_e": -0.73}, {"atom": "O", "its_metals_(and_how_many_O_each_has)": "Zn at 2.01 Å (4 O), In at 2.21 Å (6 O)", "Bader_charge_e": -0.68}], "from_the_chosen_site_Å": 4.21, "film's_change": {"furthest_move": "O by 0.81 Å", "move_over_0.5_Å": "3 O and 1 Ga", "bonds_broken": "1 Ga–O", "bonds_made": "1 Ga–O"}, "atoms_within_3.5_Å_xyz": "O -0.09 0.65 -0.36; O 0.09 -0.65 0.36; Ga 0.47 0.46 -2.26; Zn 0.18 -0.60 2.36; In 1.47 1.94 0.82; In 1.54 -2.07 -0.51; In -2.45 0.71 -0.75; O 1.86 -0.63 -1.91; O 0.21 1.37 2.46; O -2.39 -1.43 -1.02; O -2.75 1.26 1.19; O -0.86 -0.40 -3.16; Ga -2.34 -2.40 0.57; O -0.02 -3.01 -1.77", "its_own_atoms'_wavenumbers_cm⁻¹": [827, 533, 416, 313, 276, 201], "formation_energy_eV": {"r²SCAN": 2.71, "HSE06": 3.06, "DD-PBE0": 3.81, "HISS": 3.99, "HSE06, relaxed": 3.08}, "of_which_the_images'_correction_in_r²SCAN_eV": 0.45}, {"charge": "+1", "starting_structures": "12, of which 10 spread the hole over many atoms", "atoms_with_at_least_0.1_of_the_hole's_spin": [{"atom": "O", "its_metals_(and_how_many_O_each_has)": "In at 2.17 Å (6 O), In at 2.17 Å (6 O), In at 2.28 Å (6 O)", "Bader_charge_e": -0.97, "spin": 0.56}, {"atom": "O", "its_metals_(and_how_many_O_each_has)": "Zn at 1.96 Å (4 O), In at 2.14 Å (6 O), In at 2.19 Å (6 O), Ga at 2.23 Å (5 O)", "Bader_charge_e": -1.2, "spin": 0.21, "from_the_first_Å": 2.45}], "from_the_chosen_site_Å": 0.08, "film's_change": {"furthest_move": "O by 0.25 Å"}, "atoms_within_3.5_Å_xyz": "O 0.00 0.00 0.00; In 0.05 1.86 -1.11; In 1.27 0.25 1.75; In -1.64 -0.94 -1.27; O 2.30 -0.83 0.14; Zn 1.59 -0.99 -1.68; O -2.74 0.07 0.20; O 1.86 0.96 -1.99; O -1.49 0.91 -2.36; O -0.01 -1.96 -2.19; O -1.38 2.60 0.18; O -0.59 -0.08 2.90; O -1.89 -2.47 0.43; In -2.25 -0.95 1.98; O 0.70 2.29 2.22; Ga 3.10 1.14 -0.53", "formation_energy_eV": {"r²SCAN": 1.35, "HSE06": 1.76, "DD-PBE0": 2.14, "HISS": 2.21, "HSE06, relaxed": 1.77}, "of_which_the_images'_correction_in_r²SCAN_eV": 0.11, "the_hole_as_it_relaxed_in_HSE06_directly,_with_that_method's_lengths_and_spins": {"atoms_with_at_least_0.1_of_the_hole's_spin": [{"atom": "O", "its_metals_(and_how_many_O_each_has)": "In at 2.18 Å (6 O), In at 2.18 Å (6 O), In at 2.32 Å (6 O)", "spin": 0.71}, {"atom": "O", "its_metals_(and_how_many_O_each_has)": "Zn at 1.96 Å (4 O), In at 2.13 Å (6 O), In at 2.18 Å (6 O), Ga at 2.21 Å (5 O)", "spin": 0.19, "from_the_first_Å": 2.38}], "from_the_chosen_site_Å": 0.13, "from_the_other_charges'_forms_Å": {"+2": 4.2}, "film's_change": {"furthest_move": "O by 0.33 Å"}, "formation_energy_eV": {"HSE06, relaxed": 1.76}}}], "between_the_charges'_forms_in_r²SCAN_Å": {"+2 and +1": 4.2}, "levels_from_the_conduction_edge_eV": {"(+2/0)": {"r²SCAN": -1.36, "HSE06": -1.53, "DD-PBE0": -1.9, "HISS": -2.0, "HSE06, relaxed": -1.54}, "(+2/+1)": {"r²SCAN": -1.36, "HSE06": -1.29, "DD-PBE0": -1.67, "HISS": -1.78, "HSE06, relaxed": -1.31}, "(+1/0)": {"r²SCAN": -1.35, "HSE06": -1.76, "DD-PBE0": -2.14, "HISS": -2.21, "HSE06, relaxed": -1.76}}, "those_levels_over_the_valence_edge_eV": {"(+2/0)": {"r²SCAN": -0.1, "HSE06": 0.83, "DD-PBE0": 1.32, "HISS": 1.32, "HSE06, relaxed": 0.85}, "(+2/+1)": {"r²SCAN": -0.11, "HSE06": 1.07, "DD-PBE0": 1.56, "HISS": 1.53, "HSE06, relaxed": 1.07}, "(+1/0)": {"r²SCAN": -0.1, "HSE06": 0.6, "DD-PBE0": 1.08, "HISS": 1.1, "HSE06, relaxed": 0.62}}, "correlation_energy_U,_the_second_electron's_level_less_the_first's_eV": {"r²SCAN": 0.01, "HSE06": -0.47, "DD-PBE0": -0.47, "HISS": -0.43, "HSE06, relaxed": -0.45}, "notes": ["In r²SCAN the level (+2/0) is under the valence edge, so that charge's holes would rather be in the band.", "In r²SCAN the level (+2/+1) is under the valence edge, so that charge's holes would rather be in the band.", "In r²SCAN the level (+1/0) is under the valence edge, so that charge's holes would rather be in the band."], "note_on_the_runs": "A run of rough relaxations has up to four, with the time of all and the steps of the longest.", "run_times": ["rough r²SCAN relaxations of a search, in our DFT code, 33 runs (168 atoms): 88 to 1,813 s each on 4 vCPUs (AMD EPYC, Intel Xeon).", "relaxations with a learned potential, and not DFT (168 atoms): 8 s on one shared H100.", "r²SCAN relaxation and single point, in our DFT code, 4 runs (168 atoms): 190 to 562 s each on 8 vCPUs (AMD EPYC, Intel Xeon).", "single points in HSE06, DD-PBE0, HISS, with the search for lower states, in our DFT code, 3 runs (168 atoms): 47 to 117 s each on one H100.", "HSE06 relaxation and single point, in our DFT code, 4 runs (168 atoms): 24 to 57 s each on one H100.", "r²SCAN force constants by finite differences, in our DFT code, 2 runs (168 atoms): 341 to 737 s each on 8 vCPUs (Intel Xeon).", "rough r²SCAN relaxations of a search, in our DFT code (168 atoms): 41 s on 8 vCPUs (AMD EPYC).", "single points in HSE06, DD-PBE0, HISS, with the search for lower states, in our DFT code (168 atoms): 38 s on one H200.", "HSE06 relaxation and single point, in our DFT code (168 atoms): 31 s on one H200.", "single points in r²SCAN, HSE06, DD-PBE0, HISS, with the search for lower states, in our DFT code (168 atoms): 125 s on one H200.", "single points in HSE06, with the search for lower states, in our DFT code (168 atoms): 36 s on one H200."]}